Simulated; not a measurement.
{"formula": "BeO", "crystal": "BeO", "space_group": "P6_3mc", "property": "how much a point defect lowers the lattice thermal conductivity", "of": {"defect": "a vacancy on O's site", "site": "2b (0.3333, 0.6667, 0.3779)", "charge": 0, "unpaired_electrons": 0, "masses_amu": {"O": 16.0}, "1e20_per_cm3_as_percent_of_the_atoms": 0.069}, "series": ["Defects on O's site in BeO, at a charge of 0, as scatterers of heat", "A vacancy on O's site in BeO, at each charge, as a scatterer of heat", "A vacancy on O's site in different crystals, at a charge of 0, as a scatterer of heat"], "method": {"programs": "VASP 6.6.1 for the forces, phono3py 4.13 for three-phonon scattering and the Boltzmann equation, FourPhonon 1.3 for four-phonon scattering, and our own scripts for the sum over the three lowest branches, isotope scattering (by Tamura's formula), relaxations, force constants and T-matrix", "steps": ["The defect was relaxed in r²SCAN from only 3 starting structures, which ended within 0.01 eV of each other, and the lowest was kept, so a lower structure may have been missed. Its charge and spin were chosen to give a closed shell, and we haven't checked that this charge is the stable one at any Fermi level.", "It was relaxed in r²SCAN in supercells of 72 and 192 sites, and from r²SCAN's structure in HSE06 and in PBEsol in 72, each at that method's own lattice constants. Since one k-point can distort a defect in the small supercell, r²SCAN relaxed it there with 3 symmetric ones, and the force that one alone then leaves was taken out of the other two methods' relaxations. Its distances and stretching constants are given for the large supercell in r²SCAN, and for the small one in the other two.", "In each of those, force constants were calculated for the first neighbours of the vacant site, and for any far-moved or spin-bearing atoms and their neighbours, by moves of ±0.02 Å, with symmetry used for equivalent atoms. In r²SCAN's small supercell that was done for the nearest 17 atoms, out to about the second neighbours, and every method takes the outer ones' part from there. HSE06 and PBEsol take the change from the small supercell to the large one from r²SCAN. Further out, to about 7 Å, the change in the force constants comes from the defect's strain and the pure crystal's third-order constants.", "Each phonon's rate of scattering is the T-matrix's, which holds to all orders for one defect in an endless crystal (after Mingo and others, 2010). It's averaged over the defect's orientations, multiplied by the concentration, and added to the phonon's other rates. A rate that is given for a frequency is a weighted mean over the phonons within about 12% of it, each scaled to it as the fourth power (or within about 20% and as the square, for the pure crystal's). So near a sharp resonance it can be far from the rate at that very frequency. Mass and bonds interfere, so their separate parts don't add up to the whole. A resonance here is a frequency at which one scattering channel's phase shift rises through an odd multiple of π/2, where that channel scatters as strongly as it can. It may be sharp or very broad, and is counted only if the shift goes on by at least 0.1π before it falls back. The shifts are found with the crystal's spectrum smoothed over about 0.2% of its highest frequency, so a resonance that needs a sharper feature of that spectrum, such as a flat band's edge, isn't counted. In 200 tests on coarser grids of frequencies and wavevectors, 96% gave the same result within 3%. In the others the lowest resonance moved by up to 60%, or was found on only one grid.", "The pure crystal was relaxed in each method, at 0 K and with no thermal expansion. HSE06's was relaxed in r²SCAN with the hybrid's change in the forces and stress added, as found in a supercell of 72 atoms.", "Its harmonic force constants come from moving each atom by ±0.02 Å, in r²SCAN in a supercell of 192 atoms. HSE06's and PBEsol's are those, plus the method's own difference from r²SCAN in 72 atoms. Each supercell has one k-point, away from Γ, and a cutoff of 420 eV. The dipoles' long-range part has VASP's Born charges in PBEsol, and the electronic permittivity in r²SCAN from our DFT code. It's multiplied by 0.97 in HSE06 and 0.87 in PBEsol, as fitted to their distant force constants.", "Its third- and fourth-order constants were fitted to the forces in small, randomly shaken supercells, in r²SCAN and in PBEsol. HSE06 has no fit of its own. It takes r²SCAN's, with the third order multiplied by 1.06, the ratio of the two methods' cubic forces in one shaken supercell.", "The conductivity is the lattice's alone, with three-phonon, four-phonon and natural isotope scattering, and is a mean over directions unless one is named. Relaxation times were summed over a mesh of 10,625 wavevectors, except in the three lowest branches, which our own script summed over 6,000 distinct ones that crowd towards Γ. There the three- and four-phonon rates are interpolated, with the three-phonon ones near Γ calculated on meshes two and four times as fine. For longer waves than were calculated, both are taken to fall as the square of the frequency. What the full solution of the Boltzmann equation adds to the relaxation times' result was taken from a mesh of 2,025 wavevectors, and the tunnelling between branches was added."], "known_error": "This method missed our pass mark against measurements at 300 K. For 11 impurities that give few free carriers, r²SCAN's added thermal resistivity is typically off by a factor of 1.6, either way, where the mark was 1.5. The worst three are off by 2.5 to 3, and the conductivity itself typically by 22%. Of 21 pairs of their samples that differ clearly, 15 are in the right order. A twelfth impurity gave no result. No oxide is in that check. The change in the force constants is cut off beyond the nearest atoms, in every method alike. Against r²SCAN's own forces for a frozen sound wave, on ten dopants, that put the bonds' part of the scattering off by about 10% in the middle of the acoustic band, and by a typical factor of 1.5 (2.7 at worst) at the lowest frequencies tested, either way. Against published calculations of 12 defects, r²SCAN's added resistivity is within 40% for nine. For three shallow dopants it's about two to four times smaller than theirs, which we haven't explained."}, "results": {"r²SCAN": {"mean_conductivity_at_300_K_W_per_m_K": {"pure": 348, "1e17 per cm³": 348, "1e18 per cm³": 345, "1e19 per cm³": 325, "1e20 per cm³": 221, "1e21 per cm³": 91.2}, "defects_per_cm3_that_lower_it_by": {"a tenth": 1.6e+19, "half": 2.1e+20}, "with_1e20_defects_per_cm3": {"fall_at_300_K_percent": 37, "added_thermal_resistivity_at_300_K_m_K_per_kW": 1.7, "other_conductivities_W_per_m_K": {"across c, at 300 K": {"pure": 346, "with_defects": 219}, "along c, at 300 K": {"pure": 353, "with_defects": 224}, "at 200 K": {"pure": 692, "with_defects": 360}, "at 400 K": {"pure": 228, "with_defects": 164}, "at 600 K": {"pure": 131, "with_defects": 108}, "with boundaries that limit free paths to 20 nm, at 300 K": {"pure": 55.0, "with_defects": 47.3}, "with boundaries that limit free paths to 100 nm, at 300 K": {"pure": 155, "with_defects": 109}, "with boundaries that limit free paths to 1000 nm, at 300 K": {"pure": 291, "with_defects": 182}}, "below_which_half_of_the_heat_is_carried_by_relaxation_times_at_300_K": {"frequency_THz": {"pure": 11}, "free_path_nm": {"pure": 87}}, "mean_scattering_rates_of_phonons_at_300_K_per_ns": {"3 THz": {"by_the_defects": 0.35, "in_the_pure_crystal": 11}, "4 THz": {"by_the_defects": 1.1, "in_the_pure_crystal": 22}, "6 THz": {"by_the_defects": 5.9, "in_the_pure_crystal": 56}, "8 THz": {"by_the_defects": 22, "in_the_pure_crystal": 85}, "12 THz": {"by_the_defects": 68, "in_the_pure_crystal": 73}, "16 THz": {"by_the_defects": 81, "in_the_pure_crystal": 89}}}, "lowest_resonance": "none up to 19 THz, below which over 90% of the pure crystal's heat is carried", "the_neighbours_of_the_empty_site": [{"to": "4 Be", "distance_Å": 1.6}], "O's_neighbours_in_the_pure_crystal": [{"to": "3 Be", "distance_Å": 1.64, "stretching_constant_eV_per_Å2": 5.0}, {"to": "1 Be", "distance_Å": 1.65, "stretching_constant_eV_per_Å2": 4.6}]}, "HSE06": {"mean_conductivity_at_300_K_W_per_m_K": {"pure": 377, "1e17 per cm³": 377, "1e18 per cm³": 375, "1e19 per cm³": 352, "1e20 per cm³": 241, "1e21 per cm³": 100}, "defects_per_cm3_that_lower_it_by": {"a tenth": 1.6e+19, "half": 2.1e+20}, "with_1e20_defects_per_cm3": {"fall_at_300_K_percent": 36, "added_thermal_resistivity_at_300_K_m_K_per_kW": 1.5, "other_conductivities_W_per_m_K": {"across c, at 300 K": {"pure": 374, "with_defects": 239}, "along c, at 300 K": {"pure": 385, "with_defects": 245}, "at 200 K": {"pure": 749, "with_defects": 396}, "at 400 K": {"pure": 249, "with_defects": 180}, "at 600 K": {"pure": 146, "with_defects": 119}, "with boundaries that limit free paths to 20 nm, at 300 K": {"pure": 56.8, "with_defects": 49.1}, "with boundaries that limit free paths to 100 nm, at 300 K": {"pure": 162, "with_defects": 116}, "with boundaries that limit free paths to 1000 nm, at 300 K": {"pure": 312, "with_defects": 196}}, "below_which_half_of_the_heat_is_carried_by_relaxation_times_at_300_K": {"frequency_THz": {"pure": 11}, "free_path_nm": {"pure": 92}}, "mean_scattering_rates_of_phonons_at_300_K_per_ns": {"3 THz": {"by_the_defects": 0.32, "in_the_pure_crystal": 12}, "4 THz": {"by_the_defects": 1.0, "in_the_pure_crystal": 22}, "6 THz": {"by_the_defects": 5.3, "in_the_pure_crystal": 51}, "8 THz": {"by_the_defects": 19, "in_the_pure_crystal": 75}, "12 THz": {"by_the_defects": 65, "in_the_pure_crystal": 73}, "16 THz": {"by_the_defects": 79, "in_the_pure_crystal": 85}}}, "lowest_resonance": "none up to 20 THz, below which over 90% of the pure crystal's heat is carried", "the_neighbours_of_the_empty_site": [{"to": "4 Be", "distance_Å": 1.6}], "O's_neighbours_in_the_pure_crystal": [{"to": "3 Be", "distance_Å": 1.64, "stretching_constant_eV_per_Å2": 5.5}, {"to": "1 Be", "distance_Å": 1.65, "stretching_constant_eV_per_Å2": 5.1}]}, "PBEsol": {"mean_conductivity_at_300_K_W_per_m_K": {"pure": 366, "1e17 per cm³": 366, "1e18 per cm³": 364, "1e19 per cm³": 344, "1e20 per cm³": 239, "1e21 per cm³": 100}, "defects_per_cm3_that_lower_it_by": {"a tenth": 1.7e+19, "half": 2.3e+20}, "with_1e20_defects_per_cm3": {"fall_at_300_K_percent": 35, "added_thermal_resistivity_at_300_K_m_K_per_kW": 1.5, "other_conductivities_W_per_m_K": {"across c, at 300 K": {"pure": 362, "with_defects": 236}, "along c, at 300 K": {"pure": 376, "with_defects": 244}, "at 200 K": {"pure": 738, "with_defects": 396}, "at 400 K": {"pure": 241, "with_defects": 176}, "at 600 K": {"pure": 140, "with_defects": 116}, "with boundaries that limit free paths to 20 nm, at 300 K": {"pure": 55.7, "with_defects": 48.3}, "with boundaries that limit free paths to 100 nm, at 300 K": {"pure": 158, "with_defects": 113}, "with boundaries that limit free paths to 1000 nm, at 300 K": {"pure": 301, "with_defects": 192}}, "below_which_half_of_the_heat_is_carried_by_relaxation_times_at_300_K": {"frequency_THz": {"pure": 10}, "free_path_nm": {"pure": 91}}, "mean_scattering_rates_of_phonons_at_300_K_per_ns": {"3 THz": {"by_the_defects": 0.36, "in_the_pure_crystal": 12}, "4 THz": {"by_the_defects": 1.1, "in_the_pure_crystal": 22}, "6 THz": {"by_the_defects": 6.1, "in_the_pure_crystal": 49}, "8 THz": {"by_the_defects": 21, "in_the_pure_crystal": 70}, "12 THz": {"by_the_defects": 67, "in_the_pure_crystal": 74}, "16 THz": {"by_the_defects": 78, "in_the_pure_crystal": 94}}}, "lowest_resonance": "none up to 19 THz, below which over 90% of the pure crystal's heat is carried", "the_neighbours_of_the_empty_site": [{"to": "4 Be", "distance_Å": 1.6}], "O's_neighbours_in_the_pure_crystal": [{"to": "3 Be", "distance_Å": 1.65, "stretching_constant_eV_per_Å2": 5.6}, {"to": "1 Be", "distance_Å": 1.65, "stretching_constant_eV_per_Å2": 5.1}]}}, "agreement": "At 300 K, 1e20 of these defects per cm³ lower the mean conductivity by 37% in r²SCAN, 36% in HSE06 and 35% in PBEsol. So the methods agree closely on the added resistivity, whose largest value is 1.14 times the smallest. None of them has a resonance in the range that was searched.", "structure": {"host": {"cell_in_Å": {"r²SCAN": {"a": 2.693, "c": 4.374}, "HSE06": {"a": 2.684, "c": 4.36}, "PBEsol": {"a": 2.694, "c": 4.376}}, "sites_in_r²SCAN": [["Be", "2b", 0.3333, 0.6667, 0.0001], ["O", "2b", 0.3333, 0.6667, 0.3779]], "starting_structure": "a measured one from the Crystallography Open Database"}, "nearby_atoms_in_r²SCAN_in_Å_from_the_empty_site_with_x_along_a_and_y_in_the_plane_of_a_and_b": [["Be", 1.31, -0.76, 0.52], ["Be", 0.0, 1.52, 0.52], ["Be", -1.31, -0.76, 0.52], ["Be", 0.0, 0.0, -1.61], ["O", 1.34, -0.78, 2.17], ["O", 1.34, -0.77, -2.18], ["O", 0.0, 1.55, 2.17], ["O", 0.0, 1.55, -2.18], ["O", -1.34, -0.78, 2.17], ["O", -1.34, -0.77, -2.18], ["O", -1.34, 2.32, 0.0], ["O", 1.34, -2.32, 0.0], ["O", 2.68, 0.0, 0.0], ["O", 1.34, 2.32, 0.0], ["O", -2.68, 0.0, 0.0], ["O", -1.34, -2.32, 0.0], ["Be", 0.0, 0.0, 2.7]]}, "notes": {"on all the methods": ["These values are for this defect alone, spread at random, with no clusters or precipitates. The higher concentrations may be far more than the crystal can dissolve.", "Spin–orbit coupling is left out.", "In r²SCAN, the added resistivity at 1e20 per cm³ changes by 0.9% without the finest mesh of wavevectors, by relaxation times, and by 4.4% if the second neighbours' own force constants come from the strain alone.", "The pure crystal's own force constants and scattering rates were calculated once beforehand, in 112 core-hours, which the runs below leave out."]}, "run_times": ["r²SCAN relaxation in VASP, 3 runs (71 atoms): 278 to 290 s each on 32 vCPUs (AMD EPYC).", "r²SCAN relaxation in VASP, 2 runs (71 to 191 atoms): 39 to 411 s each on 16 vCPUs (AMD EPYC).", "r²SCAN force constants in VASP, 2 runs (71 to 191 atoms): 645 to 1,661 s each on 16 vCPUs (AMD EPYC).", "the change in the force constants, and the supercell's stability, 4 runs: 1 to 2 s each on 4 vCPUs (AMD EPYC, Intel Xeon).", "the T-matrix, and the Boltzmann equation in phono3py, 3 runs: 217 to 242 s each on 16 vCPUs (AMD EPYC).", "the scattering's phase shifts, for any resonances, 3 runs: 73 to 110 s each on 16 vCPUs (AMD EPYC).", "HSE06 relaxation in VASP (71 atoms): 139 s on 16 vCPUs (AMD EPYC).", "HSE06 force constants in VASP (71 atoms): 734 s on 16 vCPUs (AMD EPYC).", "PBEsol relaxation in VASP (71 atoms): 49 s on 16 vCPUs (Intel Xeon).", "PBEsol force constants in VASP (71 atoms): 247 s on 16 vCPUs (Intel Xeon)."]}